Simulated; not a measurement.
{"film": "amorphous In–Ga–Zn oxide (In:Ga:Zn = 1:3:6)", "defect": "an oxygen vacancy", "method": "Plane-wave PAW DFT in VASP 6.6.1, with the potentials In_d, Ga_d_GW, Zn, O and H, at 450 eV, in a periodic amorphous cell of about 72 metal atoms, made self-consistent at the one k-point (¼, ¼, ¼). Each run begins with a rough one in PBEsol, which in a charged cell gives a BRMIX warning, as it starts from neutral atoms. Every run is a single point at a structure that r²SCAN relaxed in our DFT code, in a cell that a learned potential had quenched. A defect's structure is a minimum from a search about one site. It needn't be the lowest there, nor its charge the stable one. The cell has one defect for about 100 O, and a uniform background cancels any charge. Its O are matched to the perfect film's by the least movement, which also names any vacant site, and a distance from the defect is from the nearest of that site and its H. r²SCAN and LAK are meta-GGAs, and HSE06 is a screened hybrid. A shift is a core electron's binding energy, as XPS sees it, less its element's mean in the perfect cell. An initial-state shift has no hole, and is that of the depth of r²SCAN's 1s level, for the metals too. A shift with the hole comes from the cost in total energy of taking an electron from one atom's O 1s, In 3d, Ga 2p or Zn 2p shell and out of the cell, while the valence electrons relax, without spin, and the atoms and the other core electrons are held. That cost less the 1s level's depth is set against its mean over eight O, or two atoms of that metal, drawn at random from the perfect cell, and the difference is added to the initial-state shift. A defect's cell is aligned with the perfect one on the levels of the half of the atoms that lie furthest from the defect. The atoms described are any hydroxyl's O, the nearest metal to any H on metal and, where electrons are trapped, the nearby metal or pair of metals whose spheres gain most s electrons in r²SCAN. Beside an H, those must also match the metals that hold the electrons in our DFT code. If that leaves no O or no metal, the most changed one is added, which is that within 4 Å whose 1s level the defect moves most, up or down. In, Ga and Zn count as bonded to O within 2.65, 2.35 and 2.5 Å, and to H within 2.45, 2.2 and 2.25, and H to O within 1.3.", "film's_making": "The film is modelled by 8 cubic, periodic and stoichiometric cells of 154 atoms, with no surface and no hydrogen of their own. A learned potential cooled each from a melt, at 10 K/ps from 1,900 to 700 K, at no pressure. r²SCAN relaxed the cells to zero pressure, though a cube keeps a shear stress of about 1 GPa, and aged them: it put a vacancy (neutral, and +2) or a proton at each O, or a hydride beside each metal atom, relaxed, undid that and relaxed again, and kept any form that was over 0.04 eV lower with no O–O or metal–metal bond. A wider search can still find lower ones. A sputtered or ALD film isn't made so, and its structure may differ.", "known_errors": "An initial-state shift can have the wrong sign beside a defect: in our first 450 or so defects, r²SCAN's hole added 0.4 to 1.0 eV at a hydroxyl, and took 0.3 to 1.0 eV from a metal with trapped electrons, 0.2 ± 0.1 from a hydride's metal and 0.1 ± 0.2 from an O beside a vacancy. Beside a charged defect that was alone, with no free carriers, the shifts would be roughly 0.2 eV higher for each positive charge and lower for each negative one, which can be 100% of them, and that isn't added. The few drawn atoms leave the zero of the shifts with a hole unsure by about 0.04 eV, or 8% of a shift of 0.5 eV. In five defects' cells, a cutoff of 600 eV or four k-points moved r²SCAN's shifts by at most 0.01 eV, or 2% of their mean size. Between gases, such shifts were within about 5% of those of PySCF with all electrons, though each metal had only two or three gases. No larger cell was tried, and no second code has repeated a film.", "lab_check": "Against hydroxyls' measured O 1s shifts in eight crystalline hydroxides and oxyhydroxides, r²SCAN's were 14% (0.16 eV) off on average, mostly too small, which passes our bar of 25%. LAK's and HSE06's were 12% off. In amorphous InGaZnO₄, ZnGa₂O₄ and ZnAl₂O₄, seven separations of O 1s from a metal's line, less the same in that metal's own oxide, were 92% (0.23 eV) off in r²SCAN, which misses that bar, though the sources themselves scatter by 0.1 to 0.3 eV. The shifts of metal–metal bonds in GaSe and InSe had the right sign and were 33% too small, but are too few for a test. No shift at a vacancy or a hydride was checked.", "series": "XPS shifts: oxygen vacancies in amorphous In–Ga–Zn oxide (In:Ga:Zn = 1:3:6)", "cell": {"name": "cell 2, site 80", "atoms_with_no_defect": "In7 Ga21 Zn42 O84", "side_Å": 12.38, "film's_density_g/cm³": 5.44}, "charge": "+2", "metals_about_the_vacant_site_in_the_perfect_film": "InZn3", "atoms_within_4_Å_of_the_defect_or_described_below,_by_their_numbers_in_this_cell,_xyz_in_Å": "the vacant site: 0.00 0.00 0.00; O 83: 0.18 1.49 -0.27; Zn 69: 1.61 1.20 0.98; In 3: 0.72 0.85 -2.16; O 108: -0.79 -1.76 1.61; O 84: 1.12 -1.16 -1.98; Zn 43: 0.63 -2.56 -0.82; O 142: 1.93 -0.43 1.99; Ga 7: -0.87 2.85 0.50; Zn 40: -2.54 -0.92 1.38; Zn 37: -2.60 1.31 -1.24; O 104: -3.18 -0.51 -0.42; O 101: -1.39 1.13 -2.74; Zn 65: 0.40 -1.34 3.00; O 113: -1.41 2.20 2.10; Zn 38: -2.36 -1.90 -1.49; O 126: -1.15 -3.29 -0.68; Ga 13: 2.68 -2.01 1.37; O 87: 1.42 2.26 2.70; O 125: 3.26 2.03 0.29; O 133: 1.98 -3.30 0.26; Ga 27: -1.47 -3.40 1.16; O 139: 2.89 1.07 -2.43; O 134: -2.44 3.07 -0.41", "atoms": [{"line": "O 1s of atom 84", "is": "the most changed O within 4 Å", "neighbours_(and_how_many_O_each_metal_has)": "Ga at 1.84 Å (4 O), Zn at 1.89 Å (3 O), In at 2.06 Å (5 O)", "from_the_defect_Å": 2.56, "in_the_perfect_film": "Ga at 1.78 Å (4 O), Zn at 1.91 Å (4 O), In at 2.08 Å (6 O)", "moved_from_there_Å": 0.26, "initial-state_shift_in_r²SCAN_eV": 0.25, "of_which_the_change_from_the_perfect_film_eV": 0.7, "shift_with_the_hole_eV": {"r²SCAN": 0.29, "LAK": 0.31, "HSE06": 0.32}}, {"line": "Zn 2p of atom 43", "is": "the most changed metal within 4 Å", "neighbours": "O at 1.88, 1.89 and 1.92 Å; nearest metal Ga at 3.00 Å", "from_the_defect_Å": 2.76, "in_the_perfect_film": "O at 1.91, 1.96, 2.01 and 2.11 Å; nearest metal Ga at 2.90 Å", "moved_from_there_Å": 0.65, "initial-state_shift_in_r²SCAN_eV": 0.67, "of_which_the_change_from_the_perfect_film_eV": 0.79, "shift_with_the_hole_eV": {"r²SCAN": 0.57, "LAK": 0.54, "HSE06": 0.64}}], "other_atoms_within_4_Å": {"columns": "the atom (and its neighbours), its distance from the defect in Å, its initial-state shift in r²SCAN, and the change in that from the perfect film, in eV", "rows": ["O 83 (InGaZn) 1.53 0.18 0.19", "Zn 69 (4 O) 2.23 -0.08 -0.14", "In 3 (5 O, was 6 O) 2.43 0.21 0.22", "O 108 (GaZn2) 2.51 -0.04 0.14", "O 142 (InGaZn2) 2.81 0.04 0.23", "Ga 7 (4 O) 3.02 -0.12 -0.11", "Zn 40 (4 O, was 5 O) 3.03 0.20 0.28", "Zn 37 (4 O) 3.16 0.13 -0.10", "O 104 (GaZn3) 3.24 0.86 0.30", "O 101 (InGaZn2) 3.28 0.56 0.04", "Zn 65 (4 O) 3.31 0.00 0.04", "O 113 (Ga2Zn, was Ga2Zn2) 3.36 0.01 -0.51", "Zn 38 (4 O) 3.37 0.31 0.06", "O 126 (GaZn3) 3.55 0.58 0.34", "Ga 13 (5 O) 3.62 0.05 0.06", "O 87 (In2Zn2) 3.80 0.08 -0.06", "O 125 (InZn3) 3.85 0.06 0.03", "O 133 (GaZn2) 3.85 -0.07 0.24", "Ga 27 (4 O) 3.88 0.27 0.39", "O 139 (In2Ga) 3.92 -0.15 0.22", "O 134 (GaZn2, was InGaZn2) 3.94 -0.04 -0.07"]}, "initial-state_shifts_in_r²SCAN_of_the_cell's_83_O": {"mean_change_from_the_perfect_film_of_the_13_within_4_Å_eV": 0.14, "greatest_eV": {"here": 1.17, "at_the_same_sites_in_the_perfect_film": 0.78}, "number_over_+0.8_eV": {"here": 3, "at_the_same_sites_in_the_perfect_film": 0}}, "rough_addition_to_the_shifts_beside_the_defect_if_it_were_alone,_with_no_background_or_free_carriers,_as_a_point_charge_in_the_film's_calculated_static_permittivity_eV": 0.46, "mean_seconds_for_one_hole_on_16_vCPUs,_with_the_last_two_starting_from_r²SCAN's_orbitals": {"the start in PBEsol": 186, "r²SCAN": 242, "LAK": 318, "HSE06": 2080}, "run_times": ["r²SCAN ground state, with core levels and field gradients, in VASP, 2 runs (153 to 154 atoms): 357 to 572 s each on 16 vCPUs (Intel Xeon).", "single points with a core hole in r²SCAN, then LAK, then HSE06, in VASP, 2 runs (153 atoms): 2,420 to 3,235 s each on 16 vCPUs (AMD EPYC, Intel Xeon).", "LAK ground state, with core levels and field gradients, in VASP (153 atoms): 780 s on 16 vCPUs (AMD EPYC).", "HSE06 ground state, with core levels and field gradients, in VASP (153 atoms): 2,747 s on 16 vCPUs (Intel Xeon)."]}